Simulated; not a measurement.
{"material": "rutile TiO₂ with 2 Sc for Ti and 1 O vacancy in 8 formula units, in the lowest arrangement found, stress-free", "wanted": "its permittivity, soft modes and gap, as a capacitor's dielectric", "series": ["rutile TiO₂ with 2 M for Ti and 1 O vacancy in 8 formula units, in the lowest arrangement found, stress-free: M changes", "rutile TiO₂ with n times 2 Sc for Ti and 1 O vacancy, in the lowest arrangement found, stress-free: the share changes", "rutile TiO₂ with 2 Sc for Ti in 8 formula units, made neutral, in the lowest arrangement found, stress-free: what makes it neutral changes"], "method": "Plane-wave PAW DFT in VASP 6.6.1 (a patched build, r10 and r13), at 0 K and without spin, in a neutral periodic cell, Ti₆Sc₂O₁₅. It has a cutoff of 600 eV, mostly the GW potentials, a correction for Pulay stress, and 16 k-points, moved a quarter of a step off Γ. The learned potential PET-MAD relaxed all 16 distinct arrangements of the added and missing atoms. It then searched for distortions from 190 shaken starts, and PBEsol relaxed its lowest minimum. The arrangements had two searches, of which the second and longer favoured symmetric ones, and replaced the first only if PBEsol put it 3 meV per formula unit lower. As the cell repeats, its added Sc atoms form endless sheets of sites under 4.7 Å apart. Each functional relaxed the atoms and the lattice itself, and went on downhill wherever a vibration at Γ was unstable, alone or with a strain, whose stiffness was taken from the learned potential. So only distortions with this cell's period were tried. Force constants are by central differences: along all 66 directions in PBEsol, and along the soft and polar ones (11 in r²SCAN+rVV10 and 13 in the LDA) in the others, with PBEsol's between the rest. Optical permittivities and Born charges are by perturbation theory, which VASP doesn't have for meta-GGAs. So each permittivity that is labelled r²SCAN+rVV10 has that functional's structure and forces, but PBEsol's optical part and Born charges on that structure. For fields of 1 MV/cm, the atoms are relaxed at fixed strain under the field's forces on their zero-field Born charges, with the symmetry that the field leaves. Gaps are on a finer mesh through Γ. A hybrid's is for the r²SCAN+rVV10 structure, as PBEsol's gap there plus the hybrid's change from it on a coarse mesh. The dielectric-dependent hybrid is PBE0 with its share of exact exchange set to 1 over PBEsol's mean optical permittivity there.", "definitions": "Permittivities are relative and at fixed strain, for one domain with classical ions at 0 K, and have no part from moving walls, hopping defects or carriers. a, b and c are the conventional axes of the ideal rutile structure, as this cell deforms them. Where it shears them, values along a, b and c are along the three perpendicular directions that lie nearest to them. A mean is a third of the trace. A numerical range is for every force constant being 0.1 eV/Å² stiffer or softer, and a permittivity is given as over a value where a direction that carries a dipole is too flat to resolve. The permittivity between two fields is the change in electric displacement over the change in field, each applied to the relaxed cell. An axis's soft mode is the lowest transverse vibration that gives at least a tenth of the ions' permittivity along it, or else the one that gives most. Where several give about a tenth, a slight change in the forces can change which that is. A negative frequency is an imaginary one. A polar distortion is one that allows a polarisation which the ions on their ideal sites wouldn't, and may be only a dopant's off-centring. Shifts are from the nearest ideal sites, less the anions' mean shift. Their polarisation has no part from the electrons, and includes that of the atoms that move around a dopant or vacancy, which isn't ferroelectricity. Space groups hold within 0.012 Å, and coordinations are Hoppe's effective ones. A cell's framework is the bonds of the cations on Ti's sites, up to 1.3 times each one's mean length. The cell counts as its phase while it keeps most of the ideal framework's bonds, gains few others, and keeps roughly its shape, so it may be tilted, distorted, or rebuilt around a dopant.", "known_errors": ["Against measurements, where the first method is judged by marks that were set beforehand. In these checks alone, a cell with any polar distortion counts as having a 1/ε of 0, since none of the measured crystals is ferroelectric.", "1/ε of rutile, anatase, SnO₂ and GeO₂ at room temperature, in r²SCAN+rVV10, PBEsol and the LDA: 7 values are off by a mean 27%, 31% and 21%, or with signs −23%, −31% and −19% (mark 20%). That misses.", "1/ε of rutile, titanates and BaZrO₃ under 50 K, in r²SCAN+rVV10, PBEsol and the LDA: 6 values are off by a mean 32%, 49% and 31%, or with signs −27%, −49% and −2.7% (mark 20%). That misses.", "1/ε between undoped oxides or their axes, in r²SCAN+rVV10, PBEsol and the LDA: 20 changes are off by 23%, 24% and 26% of their mean size (mark 50%); the sign is right in 20, 20 and 20 of 20 (mark 80%). That passes. Scored again afterwards, with each polar cell's own permittivity: 20 changes are off by 24%, 26% and 26% of their mean size; the sign is right in 20, 19 and 20 of 20.", "1/ε with doping or alloying, in rutile, perovskites and MgO, where Al in rutile has only a sign, in r²SCAN+rVV10, PBEsol and the LDA: 7 changes are off by 132%, 122% and 136% of their mean size (mark 50%); the sign is right in 8, 5 and 7 of 10 (mark 80%). That misses. Scored again afterwards, with each polar cell's own permittivity: 7 changes are off by 62%, 72% and 63% of their mean size; the sign is right in 8, 6 and 7 of 10.", "SrTiO₃'s permittivity between ±1 MV/cm at room temperature, from a fit that is probably extrapolated, and which of two directions in rutile a field lowers more, in r²SCAN+rVV10, PBEsol and the LDA: 1 value is off by 39%, 54% and 17%, or with signs 39%, 54% and 17% (mark 30%); the sign is right in 1, 1 and 1 of 1 (mark 100%). That misses.", "Undoped oxides' soft modes at room temperature, in r²SCAN+rVV10, PBEsol and the LDA: 11 values are off by a mean 17%, 27% and 15%, or with signs −14%, −27% and −9% (mark 15%). That misses.", "Undoped oxides' lattice constants at room temperature, in r²SCAN+rVV10, PBEsol and the LDA: 12 values are off by a mean 0.2%, 0.3% and 1.2%, or with signs −0.2%, −0.3% and −1.2% (mark 0.5%). That passes.", "Undoped oxides' optical permittivity, which for the first method is PBEsol's on its structure, in r²SCAN+rVV10, PBEsol and the LDA: 7 values are off by a mean 15%, 16% and 15%, or with signs 15%, 16% and 15% (mark 10%). That misses.", "Undoped oxides' gaps, mostly optical ones, in HSE06, the dielectric-dependent hybrid, r²SCAN+rVV10, PBEsol and the LDA: 18 values are off by a mean 8%, 6%, 29%, 42% and 40%, or with signs −2.6%, 3.0%, −29%, −42% and −40% (mark 10%); 11 changes are off by 38%, 20%, 38%, 48% and 43% of their mean size (mark 50%); the sign is right in 10, 11, 10, 9 and 10 of 11 (mark 80%). That passes.", "Undoped rutile TiO₂ is much too soft here. Its permittivity in r²SCAN+rVV10 is about 270 along a and 440 along c, against a measured 90 and 167 at room temperature, and 115 and 251 at 4 K (Samara and Peercy). So it probably turns polar too readily with strain or dopants. In PBEsol even the stress-free crystal distorts, by its vibration at (½, ½, ¼), which the real one doesn't.", "A ferroelectric cell's permittivity is that of one frozen domain. So a dopant or strain that makes it more polar can lower it here, and yet raise it at room temperature, by bringing the Curie point nearer. No such permittivity has a check against measurements.", "A finer k-mesh moved a soft mode's force constant by up to 0.1 eV/Å² in rutile, anatase and SrTiO₃, which is about 3% of a permittivity of 100, and 30% of one of 1,000. Equivalent axes can differ by as much. Four cases were repeated whole on finer meshes, which moved their gaps by under 1%.", "In the first 63 repeats in Quantum ESPRESSO, with other potentials, PBEsol's 1/ε differed by a median 3%. Soft crystals differed more: KTaO₃'s permittivity was about 330 here and 2,500 there, and BaO's 109 and 75.", "A doped cell is one arrangement, and not an average over them. So the arrangement, and the cell's shape, can decide the sign of a change, and of a trend with the share.", "The learned potential slightly favours polar forms. Of the first 135 cells that were searched again from another seed, two ended lower, by 1 and 4 meV per formula unit. "], "static_permittivity_along_a_b_c": {"r²SCAN+rVV10": [37.4, 37.4, 39.3], "PBEsol": [39.3, 39.3, 41.3], "LDA": [37.0, 37.0, 39.0]}, "mean_static_permittivity": {"r²SCAN+rVV10": 38.0, "PBEsol": 40.0, "LDA": 37.6}, "principal_static_permittivities": {"r²SCAN+rVV10": [19.1, 39.3, 55.7], "PBEsol": [19.2, 41.3, 59.4], "LDA": [20.9, 39.0, 53.0]}, "optical_permittivity_along_a_b_c": {"PBEsol on the r²SCAN+rVV10 structure": [5.77, 5.77, 6.44], "PBEsol": [5.72, 5.72, 6.42], "LDA": [5.84, 5.84, 6.52]}, "along c (the most polarisable axis in PBEsol)": {"static_permittivity's_numerical_range": {"r²SCAN+rVV10": [38.9, 39.8], "PBEsol": [40.8, 41.8], "LDA": [38.6, 39.4]}, "permittivity_between_fields_of_±1_MV_per_cm": {"r²SCAN+rVV10": 39.2, "PBEsol": 41.2, "LDA": 38.9}, "polarisation_gained_in_each_field_uC_per_cm2": {"r²SCAN+rVV10": [3.38, 3.38], "PBEsol": [3.56, 3.56], "LDA": [3.36, 3.36]}, "energy_stored_in_each_field_J_per_cm3": {"r²SCAN+rVV10": [1.69, 1.69], "PBEsol": [1.78, 1.78], "LDA": [1.68, 1.68]}}, "soft_mode_along_a_b_c_per_cm": {"r²SCAN+rVV10": [223, 223, 267], "PBEsol": [216, 216, 258], "LDA": [225, 225, 275]}, "its_share_of_the_ions'_permittivity": {"r²SCAN+rVV10": [0.51, 0.51, 0.41], "PBEsol": [0.5, 0.5, 0.31], "LDA": [0.39, 0.39, 0.5]}, "the_cell's_lowest_and_highest_optical_vibration_per_cm": {"PBEsol": [110, 815]}, "gap_eV": {"r²SCAN+rVV10": 2.69, "PBEsol": 2.32, "LDA": 2.26, "HSE06": 3.93, "dielectric-dependent hybrid": 3.88}, "dielectric-dependent_hybrid's_share_of_exact_exchange": 0.167, "space_group": {"r²SCAN+rVV10": "Imm2, whose arrangement is itself polar", "PBEsol": "Imm2, whose arrangement is itself polar", "LDA": "Imm2, whose arrangement is itself polar"}, "a_b_c_A": {"r²SCAN+rVV10": [4.64, 4.64, 3.057], "PBEsol": [4.65, 4.65, 3.045], "LDA": [4.598, 4.598, 3.025]}, "angles_deg": {"r²SCAN+rVV10": [90.0, 90.0, 86.5], "PBEsol": [90.0, 90.0, 86.2], "LDA": [90.0, 90.0, 86.7]}, "volume_per_formula_unit_A3": {"r²SCAN+rVV10": 32.84, "PBEsol": 32.85, "LDA": 31.92}, "mean_polar_shift_of_Ti_along_a_b_c_A": {"r²SCAN+rVV10": [0.054, 0.054, 0.0], "PBEsol": [0.057, 0.057, 0.0], "LDA": [0.048, 0.048, 0.0]}, "polarisation_of_the_ions'_shifts_by_formal_charges_uC_per_cm2": {"r²SCAN+rVV10": 7.6, "PBEsol": 8.0, "LDA": 6.5}, "what_explains_them_in_r²SCAN+rVV10": {"by_element": {"Ti": {"mean_bond_A": 1.913, "shortest_bond_A": 1.762, "coordination": 5.2, "largest_shift_A": 0.41, "mean_PBEsol_born_charge_along_a_b_c_e": [5.36, 5.36, 6.15]}, "Sc": {"mean_bond_A": 2.101, "shortest_bond_A": 2.078, "coordination": 6.0, "largest_shift_A": 0.1, "mean_PBEsol_born_charge_along_a_b_c_e": [4.18, 4.18, 4.96]}, "O": {"largest_shift_A": 0.16, "mean_PBEsol_born_charge_along_a_b_c_e": [-2.7, -2.7, -3.12]}}, "framework's_bonds": {"ideal": 45, "lost": 0, "new": 0}, "cations_on_the_sites_beside_each_anion_vacancy": ["Ti Ti Ti"], "valence_edge": {"over_the_mean_potential_at_the_oxygen_cores_eV": 122.56, "elements'_shares": {"O": 0.99}}, "conduction_edge": {"over_the_mean_potential_at_the_oxygen_cores_eV": 125.24, "elements'_shares": {"Ti": 0.9, "O": 0.08}}}, "changes": {"from": "rutile TiO₂, stress-free", "1000 over the mean static permittivity": {"r²SCAN+rVV10": 23.2, "PBEsol": 22.9, "LDA": 22.5, "methods_agree_on_the_sign": "yes"}, "the permittivity between fields of ±1 MV/cm along the most polarisable axis": {"r²SCAN+rVV10": -264.8, "PBEsol": -373.8, "LDA": -233.1, "methods_agree_on_the_sign": "yes"}, "the gap, in eV": {"r²SCAN+rVV10": 0.48, "PBEsol": 0.45, "LDA": 0.42, "HSE06": 0.53, "dielectric-dependent hybrid": 0.88, "methods_agree_on_the_sign": "yes"}}, "r²SCAN+rVV10_structure": {"cell_A": [[4.781, 4.781, 0.0], [4.495, -4.495, 0.0], [-4.638, -0.143, -6.113]], "fractional_positions": {"Ti": "0.3671 0.8959 0.7917; 0.0754 0.6041 0.2083; 0.8797 0.3673 0.7346; 0.2818 0.2500 0.5000; 0.6451 0.1327 0.2654; 0.8089 0.7500 0.5000", "Sc": "0.9831 0.9995 0.9990; 0.4841 0.5005 0.0010", "O": "0.3719 0.1587 0.7320; 0.3719 0.5733 0.7320; 0.0769 0.7500 0.5000; 0.1399 0.3413 0.2680; 0.1399 0.9267 0.2680; 0.1708 0.4955 0.9910; 0.8579 0.0601 0.7275; 0.8579 0.6674 0.7275; 0.5563 0.2500 0.5000; 0.9424 0.2500 0.5000; 0.6305 0.4399 0.2725; 0.3067 0.0052 0.0104; 0.6798 0.0045 0.0090; 0.6305 0.8326 0.2725; 0.7963 0.4948 0.9896"}}, "run_times": ["a search with the learned potential PET-MAD, 4 runs (23 atoms): 118 to 176 s each on 16 vCPUs (AMD EPYC, Intel Xeon).", "a search with the learned potential PET-MAD, 4 runs (23 atoms): 119 to 235 s each on 32 vCPUs (AMD EPYC).", "PBEsol relaxation in VASP, 18 runs (23 atoms): 66 to 434 s each on 16 vCPUs (AMD EPYC, Intel Xeon).", "PBEsol forces on displaced atoms in VASP, 9 runs (23 atoms): 800 to 1,885 s each on 16 vCPUs (AMD EPYC, Intel Xeon).", "r²SCAN+rVV10 relaxation in VASP, 11 runs (23 atoms): 265 to 1,209 s each on 16 vCPUs (AMD EPYC, Intel Xeon).", "PBEsol permittivity and Born charges by perturbation theory in VASP, 3 runs (23 atoms): 696 to 1,629 s each on 16 vCPUs (AMD EPYC).", "r²SCAN+rVV10 forces on displaced atoms in VASP, 15 runs (23 atoms): 549 to 1,557 s each on 16 vCPUs (AMD EPYC, Intel Xeon).", "LDA relaxation in VASP, 10 runs (23 atoms): 64 to 331 s each on 16 vCPUs (AMD EPYC, Intel Xeon).", "LDA forces on displaced atoms in VASP, 7 runs (23 atoms): 110 to 974 s each on 16 vCPUs (AMD EPYC, Intel Xeon).", "r²SCAN+rVV10 relaxation under constant forces in VASP (23 atoms): 1,292 s on 16 vCPUs (AMD EPYC).", "r²SCAN+rVV10 levels on a fine mesh in VASP (23 atoms): 414 s on 16 vCPUs (AMD EPYC).", "PBEsol relaxation under constant forces in VASP (23 atoms): 232 s on 16 vCPUs (AMD EPYC).", "PBEsol levels on a fine mesh in VASP, 6 runs (23 atoms): 182 to 428 s each on 16 vCPUs (AMD EPYC, Intel Xeon).", "LDA permittivity and Born charges by perturbation theory in VASP (23 atoms): 1,155 s on 16 vCPUs (AMD EPYC).", "LDA relaxation under constant forces in VASP (23 atoms): 183 s on 16 vCPUs (Intel Xeon).", "LDA levels on a fine mesh in VASP (23 atoms): 337 s on 16 vCPUs (AMD EPYC).", "HSE06 single point in VASP, 5 runs (23 atoms): 449 to 900 s each on 32 vCPUs (AMD EPYC, Intel Xeon).", "dielectric-dependent hybrid single point in VASP (23 atoms): 469 s on 32 vCPUs (Intel Xeon).", "a relaxation with the learned potential PET-MAD, 2 runs (23 atoms): 37 to 64 s each on 8 vCPUs (AMD EPYC, Intel Xeon)."]}